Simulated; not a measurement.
{"property": "capture of carriers at a defect's level", "host": "α-Al₂O₃", "formula": "Al2O3", "space_group": "R-3c", "defect": "P on a site of O", "symbol": "P_O", "level": "(0/-1)", "series": ["Capture at the levels of P_O in α-Al₂O₃", "Capture at the (0/-1) level of P_O in α-Al₂O₃, alone and with a neighbouring defect", "Capture at the (0/-1) level of defects on a site of O in α-Al₂O₃", "Capture at the (0/-1) level of P on an anion's site, in several hosts"], "method": "Every value is calculated by DFT, and not measured, in our plane-wave PAW DFT code. Each is under its method's name: the screened hybrid HSE06; DD-r²SCAN, which is r²SCAN with a share of 1/ε∞ = 0.322 of unscreened exact exchange; the middle-range hybrid HISS; or plain r²SCAN, whose gap is too narrow. The cell has 190 sites, on r²SCAN's lattice, with one mean-value k-point and smooth cutoffs centred on 510 eV (HSE06 and HISS) and 540 eV (DD-r²SCAN and r²SCAN). Each charge's start came from a search of many sites, shapes and spins in r²SCAN and HSE06. HSE06 relaxed those starts. To find two states that a downhill path joins, one charge's structure is then given the other charge and relaxed. Each method relaxed both states at those spins, and followed each along the line through the minima, with closed shells kept unpolarised. Lower electronic states were searched for at both minima's structures, and not at the other points. The points take a looser SCF tolerance than the default, which moved a test's energy by under 0.2 meV. Where the carrier leaves its orbital on the defect, the difference of the two curves is extended as a straight line. Levels have Kumagai and Oba's correction (Phys. Rev. B 89, 195205), and count from that method's own band edges. The ions beyond the cell are added, as a second vibration that a point charge displaces, to the relaxation energies, Huang–Rhys factors, light, barriers and cross-sections. Cross-sections follow Alkauskas, Yan and Van de Walle (Phys. Rev. B 90, 075202), on each method's anharmonic curves. All take HSE06's electron–phonon coupling with the bands within 26 meV of the edge, uncorrected for the cell's charge, and a point charge's Sommerfeld factor at HSE06's harmonic mean mass. That analysis is by our own code. There is no spin–orbit coupling, dispersion term, vibrational entropy or narrowing of the gap by vibrations.", "lab_check": {"result": "This kind missed most of the marks that were set before it was compared with measurements. Only its levels passed. The figures are HSE06's, mostly for Si, Ge and GaN, and no gate oxide or silicon nitride was checked.", "levels": "Passed in HSE06 and DD-r²SCAN, and missed in the other two. 55 of 57 were found, and missed by 0.13 eV on average (10% of the gap), and by up to 0.67. DD-r²SCAN's missed by 0.13, HISS's by 0.18 and r²SCAN's by 0.28. Differences within a host missed by 0.14 eV, which is 90% of their mean size, though those over 0.2 eV had the right sign in 93% of pairs. The only three in oxides (Ga₂O₃ and ZnO) were all about 0.4 eV too shallow (34 to 71% of their depth). HSE06's gaps of GaN and AlN are 8% too narrow, and the other hybrids' 5 to 16% too wide. Oxides' gaps may be further off.", "relaxation_energies": "Missed. 20 were too large by 0.17 eV on average (53% of the measured mean), as an offset and not a factor, and the other hybrids' were larger still. In GaN about 0.07 eV of that comes from how the measured ones are defined. Changes within a host were good to 28%, and those over 0.1 eV had the right sign in 96% of pairs. Ten phonon energies were 37% too low, largely as they leave out the ions beyond the cell.", "light": "Missed. All 16 energies were too low, by 0.45 eV on average (17%; DD-r²SCAN's missed by 12% and HISS's by 11%) and by up to 1.3 in ZnO, though changes over 0.2 eV within a host all had the right sign. Ten widths in GaN were within 11% on average, but their order was unreliable.", "cross_sections": "Missed badly. 30 of 44 got a value. The 16 that release under three times their relaxation energy were off by a median factor of 10, and by up to 10⁵. The other 14 were off by a median factor of about 6,000, and by up to 10¹⁰ or more, nearly all too low, as were all 7 at attractive centres.", "barriers": "Missed. The cross-sections' own had a value for only 11, which missed by 0.02 eV on average, or as much as their size. Of the 16 classical barriers on the curves, 8 were under 0.1 eV, and the rest were 0.12 to 2.3 eV. So a high barrier or a small cross-section here doesn't show that the real capture is slow."}, "known_error": "A random sample, of 69 levels of 25 defects, was repeated in HSE06 in a cell about twice as large, at one k-point. In gaps over 2 eV the levels moved by 0.3% of the gap on average, the relaxation energies by 1.5% of their mean and the barriers by 5% of theirs. In narrower gaps those were 1.3%, 7% and 27%, the last mostly in a few cases. Cross-sections typically moved under twofold, but at worst by over 10⁵ (in Ge). By the later, fuller set of those repeats, about one in nine distances between the minima, and one in seven Huang–Rhys factors, moved by 10% or more. Searching 26 crossings in all coordinates changed their barriers by about 20% of their mean, and lowered 5 by over 0.1 eV. In a small cell, VASP's HSE06 repeated 172 sums of the two relaxation energies to 0.3% of their mean in the wider gaps, and to 0.5% in the narrower. In one more it ended in another electronic state, and was 55% higher. A barrier that rests on an extended curve is rough. Searching 47 defects again, with three times the random moves, found a state that was over 0.1 eV lower at 5 of their 154 stable charges (3%), all in oxides.", "definitions": "Q is the mass-weighted distance along the straight line from the higher charge's minimum (x = 0) to the lower's (x = 1). A charge's relaxation energy is its energy at the other's structure above its own minimum. Its phonon energy is from the cell's curvature along Q about that minimum, and its Huang–Rhys factor counts the phonons in its relaxation. A barrier on the curves is the least classical energy at which the two states meet, with the carrier at its band's edge. Tunnelling or a crossing off the line can make a real activation energy far lower, and a repulsive centre's field adds to it. Marcus's is (released − λ)²/4λ, for the mean relaxation energy λ, where the two are within twofold. A capture is inverted if it releases more than the final charge's relaxation energy. Light's energies are vertical ones, between the level and that band's edge. They're given where they lie in the gap and both charges keep the carrier on the defect, and don't show that it glows. A width is at half height, for a Gaussian. It takes one vibration along the line for all those in the cell, and so is narrower than they would give wherever soft and stiff ones both take part. A cross-section is for direct capture by many phonons alone, into one final structure, and is the coefficient over √(3kT/m), with the density-of-states mass. It leaves out capture through excited or hydrogen-like states, other vibrations, Auger capture and light, so a real one can be far larger. The carrier is taken to be in its band, though many oxides trap holes by themselves. A host's atom between the sites, with an empty site beside it, has sometimes just swung aside by about 1 Å, with its bonds whole. A small v is a vacancy.", "band_gap_eV": {"HSE06": 8.11, "DD-r²SCAN": 10.15, "HISS": 9.45, "r²SCAN": 7.15}, "level_above_valence_band_eV": {"HSE06": 4.38, "DD-r²SCAN": 5.5, "HISS": 5.05, "r²SCAN": 3.68}, "distance_between_the_minima_u½Å": {"HSE06": 1.23, "DD-r²SCAN": 1.27, "HISS": 1.27, "r²SCAN": 1.21}, "longest_move_of_an_atom_Å": {"HSE06": 0.12, "DD-r²SCAN": 0.12, "HISS": 0.12, "r²SCAN": 0.12}, "part_of_each_relaxation_energy_from_ions_beyond_the_cell_eV": 0.39, "states": [{"charge": 0, "net_spin_μB": 1, "structure_in_HSE06": "One P lies on a 4-fold site of O, with 4 Al at 2.12 to 2.24 Å and 2 O at 2.73 Å.", "relaxation_energy_eV": {"HSE06": 1.17, "DD-r²SCAN": 1.23, "HISS": 1.23, "r²SCAN": 1.14}, "phonon_energy_meV": {"HSE06": 65, "DD-r²SCAN": 66, "HISS": 66, "r²SCAN": 65}, "Huang_Rhys_factor": {"HSE06": 15.0, "DD-r²SCAN": 16.0, "HISS": 16.0, "r²SCAN": 15.0}}, {"charge": -1, "net_spin_μB": 0, "structure_in_HSE06": "One P lies on a 4-fold site of O, with 4 Al at 2.09 to 2.17 Å.", "relaxation_energy_eV": {"HSE06": 1.19, "DD-r²SCAN": 1.25, "HISS": 1.26, "r²SCAN": 1.17}, "phonon_energy_meV": {"HSE06": 67, "DD-r²SCAN": 67, "HISS": 67, "r²SCAN": 67}, "Huang_Rhys_factor": {"HSE06": 16.0, "DD-r²SCAN": 16.0, "HISS": 16.0, "r²SCAN": 15.0}}], "electron_capture": {"reaction": "P_O(0) + e⁻ → P_O(-1)", "centre": "neutral", "energy_released_eV": {"HSE06": 3.73, "DD-r²SCAN": 4.65, "HISS": 4.4, "r²SCAN": 3.47}, "Marcus's_barrier_eV": {"HSE06": 1.38, "DD-r²SCAN": 2.34, "HISS": 2.0, "r²SCAN": 1.16}, "emitted_light_eV": {"HSE06": 2.54, "DD-r²SCAN": 3.4, "HISS": 3.14, "r²SCAN": 2.3}, "its_width_at_0_K_eV": {"HSE06": 0.73, "DD-r²SCAN": 0.74, "HISS": 0.75, "r²SCAN": 0.73}, "absorbed_light_that_frees_the_carrier_eV": {"HSE06": 4.9, "DD-r²SCAN": 5.87, "HISS": 5.63, "r²SCAN": 4.61}, "doubts_on_the_cross_section": "In HSE06 the capture releases over three times its relaxation energy, where one vibration gives far too little, and other routes usually take over. The coupling along the line is very weak, as it is where symmetry forbids it, so other vibrations, or a band just past the edge, may carry the capture.", "direct_multiphonon_cross_section_at_300_K_cm²": {"HSE06": "under 1e-24", "DD-r²SCAN": "under 1e-24", "HISS": "under 1e-24", "r²SCAN": "under 1e-24"}, "in_HSE06": {"coupling_eV_per_u½Å": 0.0006, "coupling_taken_at": "P_O(-1)", "Sommerfeld_factor_at_300_K": 1.0}}, "hole_capture": {"reaction": "P_O(-1) + h⁺ → P_O(0)", "centre": "attractive", "energy_released_eV": {"HSE06": 4.38, "DD-r²SCAN": 5.5, "HISS": 5.05, "r²SCAN": 3.68}, "barrier_rests_on_an_extended_curve_in": "DD-r²SCAN and HISS", "barrier_on_the_curves_eV": {"DD-r²SCAN": "over 2.5", "HISS": "over 2.5"}, "Marcus's_barrier_eV": {"HSE06": 2.17, "DD-r²SCAN": "over 2.5", "HISS": "over 2.5", "r²SCAN": 1.37}, "emitted_light_eV": {"HSE06": 3.22, "DD-r²SCAN": 4.28, "HISS": 3.82, "r²SCAN": 2.54}, "its_width_at_0_K_eV": {"HSE06": 0.71, "DD-r²SCAN": 0.73, "HISS": 0.73, "r²SCAN": 0.71}, "absorbed_light_that_frees_the_carrier_eV": {"HSE06": 5.58, "DD-r²SCAN": 6.75, "HISS": 6.31, "r²SCAN": 4.85}, "doubts_on_the_cross_section": "In HSE06 the capture releases over three times its relaxation energy, where one vibration gives far too little, and other routes usually take over. An attractive centre often captures much faster through its hydrogen-like states.", "direct_multiphonon_cross_section_at_300_K_cm²": {"HSE06": "under 1e-24", "DD-r²SCAN": "under 1e-24", "HISS": "under 1e-24", "r²SCAN": 5.4e-24}, "in_HSE06": {"coupling_eV_per_u½Å": 0.0082, "coupling_taken_at": "P_O(0)", "Sommerfeld_factor_at_300_K": 15.0}}, "agreement_between_methods": {"the_level_lies": {"in the gap's upper half": "HSE06, DD-r²SCAN, HISS and r²SCAN"}, "the_lower_barrier_on_the_curves_is": {"the electron's": "HSE06, DD-r²SCAN, HISS and r²SCAN"}, "the_electron's_capture_is": {"inverted": "HSE06, DD-r²SCAN, HISS and r²SCAN"}, "the_hole's_capture_is": {"inverted": "HSE06, DD-r²SCAN, HISS and r²SCAN"}, "range_of_λ_among_the_hybrids_as_percent_of_its_mean": 5}, "atoms_in_HSE06": {"orbital_that_takes_the_carrier": "By Löwdin's projections at x = 0.5 and one k-point, which can make like atoms differ, it has 65% on P1 (mostly p), and 0% on the half of the atoms that is furthest from the defect.", "bonds_and_near_distances_that_change_most_Å_from_0_to_-1": ["O2–Al6 1.983 → 1.881", "Al5–O1 1.974 → 1.877", "Al4–O4 1.951 → 2.033", "Al3–O3 1.952 → 2.031", "Al4–P1 2.238 → 2.167", "Al3–P1 2.237 → 2.167"], "columns": "atom | place at x = 0, in Å from the defect's middle | move to x = 1, in Å | moments at x = 0 and 1, in μB | Bader charges likewise", "nearest_atoms": ["Al1 | 0.94 -1.63 -0.97 | 0.00 0.03 0.06 | 0.03 0.00 | 2.54 2.53", "Al2 | -1.88 0.00 0.96 | 0.03 0.01 -0.05 | 0.03 0.00 | 2.54 2.53", "Al3 | 0.77 1.56 1.41 | 0.01 -0.07 0.02 | 0.05 0.00 | 2.55 2.54", "Al4 | 0.97 1.44 -1.41 | -0.06 -0.03 -0.02 | 0.05 0.00 | 2.55 2.54", "O1 | 1.72 0.07 2.15 | 0.07 0.00 0.09 | 0.06 0.00 | -1.71 -1.74", "O2 | -0.80 1.53 -2.15 | -0.04 0.07 -0.09 | 0.06 0.00 | -1.71 -1.74", "O3 | 0.11 2.78 0.03 | -0.01 0.02 -0.01 | 0.00 0.00 | -1.72 -1.73", "O4 | 2.36 1.48 -0.04 | 0.02 0.00 0.01 | 0.00 0.00 | -1.72 -1.73", "Al5 | 3.19 0.05 3.47 | 0.01 -0.01 0.02 | 0.01 0.00 | 2.59 2.58", "Al6 | -1.55 2.79 -3.48 | -0.01 0.00 -0.02 | 0.01 0.00 | 2.59 2.59"]}, "curves_in_HSE06": {"columns": "x | Q in u½Å | the cell's energy in eV above its own minimum, of P_O(0) | of P_O(-1). Brackets mark a point that the curve leaves out, as one charge's electrons are changing their state there or before it, and a dash one that wasn't obtained.", "points": ["-1.84 | -2.26 | 2.599 | 6.178", "-0.88 | -1.08 | 0.600 | 2.786", "-0.43 | -0.52 | 0.140 | 1.614", "0.00 | 0.00 | 0.000 | 0.800", "0.25 | 0.31 | 0.048 | 0.452", "0.50 | 0.61 | 0.193 | 0.202", "0.75 | 0.92 | 0.434 | 0.051", "1.00 | 1.23 | 0.772 | 0.000", "1.42 | 1.74 | 1.552 | 0.143", "1.85 | 2.27 | 2.660 | 0.604", "2.29 | 2.82 | 4.083 | 1.404", "2.75 | 3.38 | (5.783) | 2.606"]}, "host_crystal": {"primitive_cell_Å": ["-4.7596 0.0000 0.0000", "2.3798 -4.1219 0.0000", "-2.3798 1.3740 4.3321"], "supercell_matrix": [[-2, -3, -1], [0, 2, -1], [3, 0, -1]], "nearest_image_Å": 12.7, "means_over_directions_in_r²SCAN": {"optical_permittivity": 3.1, "static_permittivity": 10.1, "mean_longitudinal_optical_phonon_meV": 108}, "masses_of_one_band_and_valley_in_HSE06": {"electron": {"density_of_states": 0.38, "harmonic_mean": 0.38}, "hole": {"density_of_states": 2.1, "harmonic_mean": 0.9}}}, "run_times": ["HSE06 relaxation and search for lower electronic states in our DFT code, 3 runs (190 atoms): 16 to 20 s each on one H100.", "HSE06 in our DFT code: both charges' relaxations, the points of both curves, and the searches for lower electronic states (190 atoms): 138 s on one H100.", "HSE06 relaxation of the perfect supercell, and band edges in the primitive cell, in our DFT code (190 atoms): 22 s on one H200.", "HSE06 electron–phonon couplings with the band edges in our DFT code (190 atoms): 109 s on one H100.", "DD-r²SCAN in our DFT code: both charges' relaxations, the points of both curves, and the searches for lower electronic states (190 atoms): 201 s on one H100.", "DD-r²SCAN relaxation of the perfect supercell, and band edges in the primitive cell, in our DFT code (190 atoms): 14 s on one H200.", "HISS in our DFT code: both charges' relaxations, the points of both curves, and the searches for lower electronic states (190 atoms): 220 s on one H100.", "HISS relaxation of the perfect supercell, and band edges in the primitive cell, in our DFT code (190 atoms): 28 s on one H200.", "r²SCAN in our DFT code: both charges' relaxations, the points of both curves, and the searches for lower electronic states (190 atoms): 808 s on 32 vCPUs (AMD EPYC 9755).", "r²SCAN relaxation of the perfect supercell, and band edges in the primitive cell, in our DFT code (190 atoms): 12 s on 32 vCPUs (AMD EPYC)."]}